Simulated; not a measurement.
{"series": "Knocking atoms off Si(100)-(2×1), with one F on each dimer atom, along the normal", "what_changes": "the kicked atoms", "about": "These values are gathered from the members' own records, and the series may have further members that aren't given here. A pair of members is compared in the methods that have both. The methods disagree on it if two put it in opposite orders, each by more than any stated margin, and it's otherwise too close to tell if one is within that margin. Signs are counted likewise. A percentage is null where the mean size is within the margin. Agreement between methods doesn't show that they're right.", "quantities": [{"quantity": "the least kick that takes it off, in eV", "methods_and_checks": ["Molecular dynamics in r²SCAN in VASP, on few k-points, with each threshold found to within 3%. Where surfaces are compared, each has one site, chosen for its few bonds to the host, and beside a foreign atom if any is. It needn't be the easiest site. A group's atoms all get the same velocity, and the threshold for a recoil of just one of them could be quite different. A sample was searched again in other functionals. Three thresholds in r²SCAN were checked against electron-beam damage. A threshold's largest part is the energy to free an atom, which was checked by 24 elements' cohesive energies, without zero-point or spin–orbit terms. In r²SCAN those are a mean of 0.36 eV (6%) off, and the differences between elements 0.51 eV (25%), of which 94% have the right sign. The three thresholds meet the marks that were set beforehand, but those differences miss theirs, of 20%, so a comparison between elemental solids is rough."], "members": [{"member": "F from atom 76, with 1 bond to Si", "r²SCAN": 6.78}, {"member": "Si from atom 40, with 4 bonds to Si", "r²SCAN": 13.0}, {"member": "SiF from atom 48, with 3 bonds to Si", "r²SCAN": 8.19}]}, {"quantity": "the frozen removal energy, in eV", "methods_and_checks": ["In VASP, on few k-points. The energy to take the kicked atoms far away with every atom frozen, theirs and the slab's, as single points on the r²SCAN structure. The slab and the free atoms are each neutral, and each the lowest that a few starting spins led to. The other methods start from r²SCAN's electronic states, and only rVV10 has long-range dispersion. Nothing relaxes, so it's more than a desorption energy. It can't be measured."], "members": [{"member": "F from atom 76, with 1 bond to Si", "r²SCAN": 5.72, "r²SCAN+rVV10": 5.76, "PBEsol": 6.09, "RPBE": 5.5, "HSE06": 5.61}, {"member": "Si from atom 40, with 4 bonds to Si", "r²SCAN": 8.98, "r²SCAN+rVV10": 9.13, "PBEsol": 9.06, "RPBE": 8.18, "HSE06": 9.13}, {"member": "SiF from atom 48, with 3 bonds to Si", "r²SCAN": 6.23, "r²SCAN+rVV10": 6.41, "PBEsol": 6.13, "RPBE": 5.46, "HSE06": 6.29}], "agreement": {"margin": 0.1, "all methods": {"on_each_member's_sign": {"agree": 3, "disagree": 0}, "on_each_pair's_order": {"agree": 2, "disagree": 0, "too_close_to_tell": 1}}, "r²SCAN+rVV10 against r²SCAN": {"on_each_member's_sign": {"agree": 3, "disagree": 0}, "on_each_pair's_order": {"agree": 3, "disagree": 0}, "mean_difference": 0.123, "mean_absolute_difference_as_percent_of_the_mean_size": 1.8, "mean_absolute_difference_in_changes_between_members_as_percent_of_their_mean_size": 4.3}, "PBEsol against r²SCAN": {"on_each_member's_sign": {"agree": 3, "disagree": 0}, "on_each_pair's_order": {"agree": 2, "disagree": 0, "too_close_to_tell": 1}, "mean_difference": 0.117, "mean_absolute_difference_as_percent_of_the_mean_size": 2.6, "mean_absolute_difference_in_changes_between_members_as_percent_of_their_mean_size": 14.4}, "RPBE against r²SCAN": {"on_each_member's_sign": {"agree": 3, "disagree": 0}, "on_each_pair's_order": {"agree": 2, "disagree": 0, "too_close_to_tell": 1}, "mean_difference": -0.597, "mean_absolute_difference_as_percent_of_the_mean_size": 8.6, "mean_absolute_difference_in_changes_between_members_as_percent_of_their_mean_size": 17.8}, "HSE06 against r²SCAN": {"on_each_member's_sign": {"agree": 3, "disagree": 0}, "on_each_pair's_order": {"agree": 3, "disagree": 0}, "mean_difference": 0.0333, "mean_absolute_difference_as_percent_of_the_mean_size": 1.5, "mean_absolute_difference_in_changes_between_members_as_percent_of_their_mean_size": 8.0}}}]}